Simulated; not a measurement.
{"formula": "Ba2ZnSbAs", "space_group": "P2_1/m", "property": "infrared spectrum", "method": {"name": "r²SCAN+rVV10, from the harmonic vibrations at Γ and the Born charges, with the response to a field in r²SCAN", "program": "dft", "known_error": "In our tests of r²SCAN on 200 measured infrared and Raman lines of 41 crystals, half of the frequencies were within 1.6% and nine in ten within 7%, soft ones worst, but no intensity was compared with a measurement."}, "notes": ["By symmetry, the optical modes are 10Ag + 5Bg, seen in Raman spectra alone; and 4Au + 8Bu, seen in infrared spectra alone.", "Only a few kinds of bond are examined in naming a mode's motion, so it may also stretch others.", "The lines are at their harmonic, transverse frequencies. Stability away from Γ wasn't calculated. Intensities are areas, averaged over directions and for a mole of the formula as it's written. A relative one has the largest as 100, and is null where symmetry forbids the line. Brackets give the direction of the field that is absorbed. Only the main shares of the kinetic energy are given.", "The values leave out spin–orbit coupling.", "The remaining notes are on the crystal's structure and ground state.", "Without spin–orbit coupling, a narrow gap in r²SCAN+rVV10 of a compound of Sb, Te, Hg or Tl can be too wide as well as too narrow."], "structure": {"cell": {"a": 7.793, "b": 4.619, "c": 10, "beta": 106.35}, "sites": [["Ba", "2e", 0.195, 0.25, 0.3997], ["Ba", "2e", 0.2378, 0.25, 0.965], ["Zn", "2e", 0.5135, 0.25, 0.7354], ["Sb", "2e", 0.6757, 0.25, 0.305], ["As", "2e", 0.8265, 0.25, 0.8266]], "relaxed_in": "r²SCAN+rVV10", "starting_structure": "a calculated one from the Alexandria database"}, "values": {"infrared_active_lines": 12, "strongest_line_cm-1": 135, "its_intensity_km_per_mol": 318, "total_intensity_km_per_mol": 1194, "highest_polar_longitudinal_frequency_cm-1": 267, "lines": [{"frequency_cm-1": 40, "symmetry": "Ag", "relative_intensity": null, "raman_active": true, "kinetic_energy": "Ba 47%, Sb 30%, As 20%"}, {"frequency_cm-1": 47, "symmetry": "Ag", "relative_intensity": null, "raman_active": true, "kinetic_energy": "Ba 49%, Sb 26%, Zn 19%"}, {"frequency_cm-1": 48, "symmetry": "Bu (⊥ b)", "relative_intensity": 14, "raman_active": false, "kinetic_energy": "Ba 84%"}, {"frequency_cm-1": 51, "symmetry": "Bg", "relative_intensity": null, "raman_active": true, "kinetic_energy": "Ba 72%, As 22%"}, {"frequency_cm-1": 59, "symmetry": "Bg", "relative_intensity": null, "raman_active": true, "kinetic_energy": "Sb 57%, Zn 37%"}, {"frequency_cm-1": 61, "symmetry": "Ag", "relative_intensity": null, "raman_active": true, "kinetic_energy": "Ba 49%, Sb 31%"}, {"frequency_cm-1": 68, "symmetry": "Au (∥ b)", "relative_intensity": 5, "raman_active": false, "kinetic_energy": "Ba 44%, Sb 29%, Zn 24%"}, {"frequency_cm-1": 78, "symmetry": "Au (∥ b)", "relative_intensity": 0, "raman_active": false, "kinetic_energy": "Ba 85%"}, {"frequency_cm-1": 79, "symmetry": "Bu (⊥ b)", "relative_intensity": 31, "raman_active": false, "kinetic_energy": "Sb 65%, Ba 30%"}, {"frequency_cm-1": 79, "symmetry": "Bg", "relative_intensity": null, "raman_active": true, "kinetic_energy": "Ba 100%"}, {"frequency_cm-1": 82, "symmetry": "Bu (⊥ b)", "relative_intensity": 30, "raman_active": false, "kinetic_energy": "Ba 50%, Sb 47%"}, {"frequency_cm-1": 83, "symmetry": "Ag", "relative_intensity": null, "raman_active": true, "kinetic_energy": "Ba 85%"}, {"frequency_cm-1": 85, "symmetry": "Ag", "relative_intensity": null, "raman_active": true, "kinetic_energy": "Sb 50%, Ba 43%"}, {"frequency_cm-1": 101, "symmetry": "Ag", "relative_intensity": null, "raman_active": true, "kinetic_energy": "Zn 44%, Ba 43%"}, {"frequency_cm-1": 103, "symmetry": "Bu (⊥ b)", "relative_intensity": 3, "raman_active": false, "kinetic_energy": "Zn 83%"}, {"frequency_cm-1": 110, "symmetry": "Ag", "relative_intensity": null, "raman_active": true, "kinetic_energy": "Ba 49%, Zn 37%"}, {"frequency_cm-1": 119, "symmetry": "Bu (⊥ b)", "relative_intensity": 4, "raman_active": false, "kinetic_energy": "Ba 91%"}, {"frequency_cm-1": 135, "symmetry": "Au (∥ b)", "relative_intensity": 100, "raman_active": false, "kinetic_energy": "As 76%, Ba 20%"}, {"frequency_cm-1": 137, "symmetry": "Bg", "relative_intensity": null, "raman_active": true, "kinetic_energy": "As 75%, Ba 20%"}, {"frequency_cm-1": 138, "symmetry": "Ag", "relative_intensity": null, "raman_active": true, "kinetic_energy": "As 54%, Sb 21%"}, {"frequency_cm-1": 139, "symmetry": "Bu (⊥ b)", "relative_intensity": 54, "raman_active": false, "kinetic_energy": "As 81%, Ba 19%"}, {"frequency_cm-1": 146, "symmetry": "Bu (⊥ b)", "relative_intensity": 6, "raman_active": false, "kinetic_energy": "As 37%, Sb 27%, Zn 27%", "motion": "shifts ZnAs groups"}, {"frequency_cm-1": 147, "symmetry": "Au (∥ b)", "relative_intensity": 52, "raman_active": false, "kinetic_energy": "Zn 54%, Sb 41%", "motion": "stretches Zn–Sb"}, {"frequency_cm-1": 147, "symmetry": "Bg", "relative_intensity": null, "raman_active": true, "kinetic_energy": "Zn 54%, Sb 40%", "motion": "stretches Zn–Sb"}, {"frequency_cm-1": 149, "symmetry": "Ag", "relative_intensity": null, "raman_active": true, "kinetic_energy": "As 51%, Ba 22%, Zn 19%"}, {"frequency_cm-1": 252, "symmetry": "Bu (⊥ b)", "relative_intensity": 77, "raman_active": false, "kinetic_energy": "Zn 56%, As 44%", "motion": "stretches Zn–As"}, {"frequency_cm-1": 257, "symmetry": "Ag", "relative_intensity": null, "raman_active": true, "kinetic_energy": "Zn 52%, As 47%", "motion": "stretches Zn–As"}]}, "ground_state": {"method": "r²SCAN+rVV10", "program": "dft", "energy_above_hull_meV_per_atom": 38, "magnetic_order": "none"}, "notes_on_the_results": {"notes": ["The Born charges, as means over directions and each element's atoms, are 2.62 for Ba, 1.40 for Zn, −3.19 for Sb and −3.44 for As. A line's dipole needn't follow from the mean Born charges, since their principal values run from −0.30 to 2.75 for Zn, from −4.41 to −2.38 for Sb and from −4.24 to −2.76 for As."]}, "run_times": {"this_property": ["r²SCAN+rVV10 finite-difference Γ-point phonons with their ground state (10 atoms, 120 k-points): 2.6 min on 16 vCPUs (AMD EPYC).", "r²SCAN DFPT permittivity and Born charges with their ground state (10 atoms, 120 k-points, further k-points of its own for the field's response): 1.7 min on 16 vCPUs (AMD EPYC).", "Together these used 68 vCPU-minutes."]}}